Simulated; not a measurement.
{"formula": "Pt2In2Ga", "space_group": "Immm", "property": "optical response and colour of a metal", "method": {"name": "r²SCAN", "program": "dft", "known_error": "In our tests on 21 metals, its reflectance near 633 nm missed the measured one by 4 percentage points in the median, but by 19 to 28 in copper, TiN and AuAl₂, and in an earlier test by 38 in VN."}, "notes": ["The spectrum is that of independent particles, without local fields or spin–orbit coupling. The free electrons' damping isn't calculated, but taken as 0.1 eV. The transitions between bands are smeared by 0.1 eV, and their lifetimes, which would smooth peaks and dips, are left out.", "A reflectance is a flat surface's at normal incidence, and the colour is that of its mirror reflection in daylight. They and ε are means over polarisations. The film is free-standing and has that mean ε, and the sunlight is AM1.5G. The sphere is far smaller than the wavelength, and a value for a range is a mean over photon energy.", "The lowest plasmon is taken as the first energy at which ε₁ rises through zero with an ε₂ under 2, or under 5 if that zero is sharp. The strongest peak of energy loss can lie far higher. Over 8 eV ε₁ often grazes zero, so the plasmon can be many eV wide, and another zero could have counted. Its energy hasn't been tested against measurement."], "structure": {"cell": {"a": 4.129, "b": 5.499, "c": 8.222}, "sites": [["Pt", "4g", 0, 0.2549, 0], ["In", "4i", 0, 0, 0.3065], ["Ga", "2b", 0, 0.5, 0.5]], "relaxed_in": "r²SCAN", "starting_structure": "a calculated one from the Alexandria database"}, "values": {"unscreened_plasma_energy_of_free_electrons_eV": 6.82, "least_unscreened_plasma_energy_over_polarisations_eV": 5.47, "polarisation_of_plasmon_and_onset": "along a", "lowest_plasmon_eV": 13.87, "interband_onset_eV": null, "reflectance_percent": {"450 nm": 49, "550 nm": 54, "633 nm": 57, "650 nm": 57}, "permittivity_at_633_nm": {"ε1": -5.6, "ε2": 14}, "interband_ε2": {"0.5 eV": 40, "0.75 eV": 20, "1 eV": 12, "1.25 eV": 13, "1.5 eV": 14, "2 eV": 13, "3 eV": 9.1, "5 eV": 9.6}, "plasmonic_quality_−ε1/ε2_at_633_nm": 0.4, "colour_CIELAB": {"L*": 79, "a*": 0, "b*": 6, "C*": 6}, "sunlight_absorbed_by_an_opaque_piece_percent": 36, "daylight_through_a_10_nm_film_percent": 34, "width_of_hyperbolic_range_eV": 0.0, "absorption_of_a_small_sphere_in_water_um2_per_um3": {"400 to 700 nm": 20, "700 to 1350 nm": 6.7}, "mean_interband_ε2_from_800_to_2500_nm": 17}, "ground_state": {"method": "r²SCAN", "program": "dft", "energy_above_hull_meV_per_atom": 95, "magnetic_order": "none"}, "notes_on_the_results": {"notes": ["The free electrons' plasma energy is 6.82 eV (8.3 along a, 5.5 along b and 6.4 along c). The plasmon is given for light polarised along a, where the crystal conducts best. With the transitions between bands, the lowest plasmon lies at 13.87 eV, where that polarisation's ε₁ rises through zero and ε₂, with the free electrons' part, is 0.92.", "Up to 8 eV, the mean ε₂ of the transitions between bands has a local peak of 14 at 1.6 eV. For light polarised along a, the ε₂ of the transitions between bands is already over 1 at 0.3 eV, the lowest energy that is looked at, so no onset is given. A clear window, in which it stays under 1 just above the plasmon, is looked for only where the plasmon lies under 5 eV.", "At 633 nm, by axis, ε is −14 + 12i along a, 3.8 + 10i along b and −6.0 + 19i along c. Depending on the polarisation, it reflects 74% along a, 37% along b and 60% along c, a contrast of 36 points by the unrounded values.", "The absorption of a small sphere of it in water has no strong, clear peak between 0.5 and 5 eV, but rises to 61 μm² per μm³ by 5 eV. The sphere's plasmon needs ε₁ near −3.5 and a small ε₂.", "From 1.55 eV to 4.77 eV, ε₁ is negative for one polarisation and positive for another. But to count as hyperbolic it has to be larger in size than ε₂ in both, and no such range is 0.05 eV wide. Within that stretch it comes nearest at 2.28 eV, where ε is −9.5 + 10i along a, 5.7 + 11i along b and −6.0 + 15i along c."]}, "run_times": {"this_property": ["r²SCAN single point with independent-particle optics (5 atoms, 768 k-points, 384-point k-mesh for the optics, 77 bands, k·p interpolation between the k-points): 1.9 min on 4 vCPUs (Intel Xeon)."]}}